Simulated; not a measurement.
{"formula": "C22H16F6O2S2", "space_group": "P-1", "property": "spin–orbit splittings at the band edges", "method": {"name": "r²SCAN with spin–orbit coupling", "program": "dft", "known_error": "In our tests on 11 semiconductors with no atom heavier than tellurium, r²SCAN's split-off energies were typically 5% under the measured ones (in Carrier and Wei, arXiv:cond-mat/0403409), while its gaps are usually too narrow, and its spin splittings have had only one test against measurement (Sakano et al., arXiv:1205.3005)."}, "notes": ["The bands, and so the gap, were made self-consistent with spin–orbit coupling, with no atom moved.", "The crystal has an inversion, which with time reversal keeps every level twofold, so no band's spins are split.", "Coordinates of k are in the reciprocal axes of the conventional cell.", "The remaining notes are on the crystal's structure and ground state.", "In a crystal of molecules, the gap in r²SCAN+rVV10 was typically 35 to 45% narrower than by G₀W₀ in our tests."], "structure": {"cell": {"a": 6.799, "b": 8.523, "c": 10.072, "alpha": 90.95, "beta": 109.15, "gamma": 114.6}, "sites": [["C", "2i", 0.0127, 0.4557, 0.1816], ["C", "2i", 0.1633, 0.9073, 0.6128], ["C", "2i", 0.1923, 0.7714, 0.5586], ["C", "2i", 0.3057, 0.1622, 0.939], ["C", "2i", 0.315, 0.526, 0.4083], ["C", "2i", 0.3558, 0.0563, 0.7025], ["C", "2i", 0.3656, 0.3946, 0.3682], ["C", "2i", 0.4145, 0.7808, 0.593], ["C", "2i", 0.394, 0.0672, 0.3182], ["C", "2i", 0.4216, 0.9309, 0.2637], ["C", "2i", 0.452, 0.6359, 0.5428], ["H", "2i", -0.01, 0.8969, 0.5861], ["H", "2i", 0.0743, 0.6837, 0.8154], ["H", "2i", 0.0406, 0.6567, 0.4901], ["H", "2i", 0.1178, 0.4993, 0.8688], ["H", "2i", 0.1272, 0.4775, 0.1215], ["H", "2i", 0.2193, 0.0534, 0.2924], ["H", "2i", 0.2653, 0.3151, 0.2628], ["H", "2i", 0.2711, 0.8149, 0.1956], ["O", "2i", 0.1398, 0.5572, 0.3214], ["S", "2i", 0.315, 0.2292, 0.7709], ["F", "2i", 0.1451, -0.0031, 0.9244], ["F", "2i", 0.2531, 0.2696, 1.005], ["F", "2i", 0.5091, 0.173, 0.0272]], "relaxed_in": "r²SCAN+rVV10", "starting_structure": "a measured one from the Crystallography Open Database"}, "values": {"r²SCAN_gap_without_the_coupling_eV": 2.4, "r²SCAN_gap_with_the_coupling_eV": 2.4, "valence_top_at": "zone-boundary point k = (0, 0.5, −0.5)", "conduction_bottom_at": "zone-boundary point k = (0.5, −0.5, 0)", "valence_spin_splitting_meV": 0, "valence_spin_splitting_coefficient_α_eV_Å": 0, "conduction_spin_splitting_meV": 0, "conduction_spin_splitting_coefficient_α_eV_Å": 0}, "ground_state": {"method": "r²SCAN+rVV10", "program": "dft", "energy_above_hull_meV_per_atom": 257, "magnetic_order": "none"}, "notes_on_the_results": {"notes": ["Without the coupling, neither edge is a threefold level that lies clear of the other bands, so no split-off energy is given.", "The remaining notes are on the crystal's structure and ground state.", "Its volume ends 9% smaller than in the measured structure from which it began. The calculation leaves out thermal and zero-point expansion."]}, "run_times": {"this_property": ["r²SCAN single point, 2 runs (48 atoms): 7 s (18 k-points) and 18 s (96 k-points) on 16 vCPUs.", "r²SCAN single point with band energies, 2 runs (48 atoms, 18 k-points): 8 s (bands at 29 k-points) and 16 s (bands at 92 k-points) on 16 vCPUs (AMD EPYC).", "r²SCAN+SOC single point with band energies (48 atoms, 18 k-points, with a search for the band edges over many further k-points): 23 s on 16 vCPUs (AMD EPYC).", "Together these used 19 vCPU-minutes."]}}